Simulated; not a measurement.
{"title": "Selective deposition: a molecule's loss from a full layer of Hthd [2,2,6,6-tetramethyl-3,5-heptanedione (enol)] on amorphous SiO₂ with 4.1 OH per nm², by heat", "notation": "A star marks what is bound to the surface. Where an atom or a bond is called the face's, it may be the layer's.", "scope": "Only a few sorts of loss were searched, and “the by-product” is whatever leaves the layer. The molecule's going back as it came isn't among them. A step that takes a proton of the face's was tried only for a molecule with one nearby. No other isomer of what leaves was searched.", "series": [{"series": "Selective deposition: a molecule's loss from a layer of Hthd [2,2,6,6-tetramethyl-3,5-heptanedione (enol)] on each surface, by heat", "what_changes": "the surface"}, {"series": "Selective deposition: a molecule's loss from a layer of each inhibitor on amorphous SiO₂ with 4.1 OH per nm², by heat", "what_changes": "the inhibitor"}], "method": {"slab": "The slab was cut from a glass that the learned potential PET-MAD-S 1.6 quenched from the melt, and that r²SCAN+rVV10 relaxed to zero stress. Its lower part is held, and the cut bonds there are capped with H or OH. That potential chose which silanols to condense, and annealed the top, and r²SCAN+rVV10 then chose among several forms. It carries a layer of C₁₁H₁₉O₂ from Hthd, held by O–Si bonds, in place of some of the face's OH (Hthd + OH* → C₁₁H₁₉O₂* + H₂O), with 2 in the cell, or 1.4 per nm². Learned potentials proposed that packing, and it's full by our own criterion. For each sort of loss up to three molecules were tried, from the half that the potential finds better held (or the nearest pairs, for a disulfide), and the easiest is given. A weaker one may go sooner, and the last ones later. For this record DFT relaxed all but the 34 held atoms of the slab's 161 (Si₂₉C₂₂H₄₈O₆₂), in a periodic cell of 12.05 by 12.04 Å at 91° (1.45 nm²) that is 30 Å high.", "dft": "Plane-wave PAW DFT in our DFT code, with a cutoff of 540 eV (around which the plane waves fade out), the Γ point alone, Gaussian smearing of 0.01 eV and a dipole correction. Each gas is one molecule in a box, at the same cutoff. Structures were converged on r²SCAN+rVV10's own forces, to 0.03 eV/Å unless a doubt says otherwise, by our optimiser, in which a learned potential only chooses the next point. Each energy is then a single point with a search for lower electronic states, magnetic ones included. The values in HSE06-D3(BJ), optB88-vdW, rev-vdW-DF2 and ωB97M-V are such single points on r²SCAN+rVV10's structures, and not those methods' own minima or saddles. VASP 6.6.1 repeated r²SCAN+rVV10's single points, with its own PAW datasets and a cutoff of 600 eV.", "search_for_reactions": "The sorts of reaction were chosen by rule, from the molecule's groups and the face's sites. Each was searched with the potential PET-MAD (PET-MAD-S 1.6, learned from r²SCAN without spin), with D3(BJ) added, from many conformers at a few sites of each kind, by climbing from half-made bonds and by driving them. DFT followed the likeliest paths of the likeliest sorts, going by their tops and by how firmly their products are held. A product is its own path's, and a lower one may lie at another site. A saddle has a negative curvature in DFT, and was followed down on both sides. No barrier was searched for between the layer and a path's own start. A lower path, or another reaction altogether, may exist.", "warnings": "The optimiser's points go through the program's interface for dynamics, which can warn of a trajectory's energy whenever the search jumps to an unrelated structure. A real change of electronic state at a given structure shows against its single point, and is then listed as a doubt.", "states": "All of these are r²SCAN+rVV10's, unless a key names another method. An atom's number is its place in the cell, and a bonded neighbour is any atom within about 1.3 times the sum of the covalent radii, which at a saddle can be a mere contact. Energies count from the surface before the step, with any arriving gas far away. An imaginary wavenumber is from DFT's curvature along a direction that the optimiser's model gave, so its size is a lower limit. A slab's gap and edges are those of the whole thin slab at its k-points, surface states and underside included, so they aren't the material's own. Where a molecule has no bound empty level, its LUMO is a state of its box. The dipole is the whole cell's, and is positive where its positive end is on top. Lists of vibrations hold the other atoms still, and so can give a smaller imaginary one. Positions are those of the molecule and the atoms that hold it, with the vacuum along +z."}, "known_errors": ["This method's transition states missed our check against measurements: r²SCAN+rVV10 put 18 of 19, mostly of small molecules on silicon and metals, lower against the gas than experiments do, and was off by 0.38 eV on average (76% of their mean size, or 3.7 decades in a rate at 250 °C), and rev-vdW-DF2 by 0.30 eV (59%). A second check judged r²SCAN+rVV10's mean errors by pass marks that we fixed beforehand. Its measurements are mostly of small molecules, and its desorptions mostly of weakly bound ones, near 200 K. The 55 free-energy barriers to desorption from metals were 22% off, mostly too high, which passes, but is no better than guessing one value for all (rev-vdW-DF2 was 30% off, mostly too low, and misses). Without Au and Ag r²SCAN+rVV10's error is 32%, which would miss. The 31 on bare oxides and graphite were 18% off, which passes (rev-vdW-DF2 was 29% off, and misses). The 20 prefactors of desorption were 1.5 decades off, mostly too high, which only just passes, but is no better than guessing one value for all. The 16 free-energy barriers to a first reaction on metals were 26% off, mostly too low, which misses (rev-vdW-DF2 was 26% off, mostly too low, and misses). The 14 free-energy barriers to a layer's decomposition on metals were 51% off, mostly too high, which misses, and is no better than guessing one value for all (rev-vdW-DF2 was 50% off, and misses). The worst was four times too high, in a perfect layer that left its fragments no free site, and 3 more layers gave no value. The 10 chances that a precursor reacts at a collision were 4.2 decades off, too high in 8, which misses, and is no better than guessing one value for all (rev-vdW-DF2 was 4.0 decades off, too high in 8, and misses). About half of those references are our estimates from the dose that saturates a face, whereas the calculation is for its best site. The 12 chances that H₂ or CH₄ reacts at a collision with a metal were 1.6 decades off, too high in 12, which passes (rev-vdW-DF2 was 1.0 decades off, too high in 10, and passes). The 43 full layers' densities were 27% off, which misses. On metals the outcome was right for 42 of 43 molecules that react on heating, and 18 of 27 that leave whole, which misses. Another 5 of its slowest cases hadn't ended. No rate was checked for a precursor of Mo, Ru or Hf, on a native oxide, or for any precursor on a layer.", "Outside the rates, energies are electronic ones, extrapolated to no smearing, with no zero-point, thermal or entropy terms and no spin–orbit coupling. They hold for this slab and coverage, and the slab's size wasn't varied for this case.", "The layer is one small, perfect patch, and its neighbours' rearranging adds noise to every energy. A molecule beside a gap, a step or an earlier loss may go much sooner. One that has made further bonds to the face or to its neighbours, which this layer leaves out, may go much later.", "These are calculated steps on ideal slabs, and no forecast of whether or where a film grows, even where the methods agree. A rule that we built on such steps called 22 of 50 published cases of selective deposition rightly (44%), where always saying “no selectivity” gets 25.", "The SiO₂ slab isn't in its lowest form. The values here count from the slab as it was prepared, unless they say otherwise."], "doubts": ["This is one patch of 1.5 nm² of one glass, whose sites differ from each other and from other patches'. It has strained small rings, and hollows about 5 Å deep.", "Some of these results are doubtful; see the notes after them."], "reactions": [{"sort": "leaving with a proton of the face's", "equation": "C₁₁H₁₉O₂* + H* → Hthd", "reacting_bonds": {"where_the_path's_search_began": "with the proton of an OH bonded to one Si, for the first molecule that was tried", "bonds_to_form": ["H91–O138", "O90–Si71"], "bonds_to_break": ["O90–H91", "O135–Si71", "O138–Si71"]}, "outcome": "Two saddles were found on the path.", "doubts": ["Some of these results are doubtful; see the notes after them."], "reference": "Its energies count from another form of the surface, 0.28 eV below the prepared one in r²SCAN+rVV10.", "values": [{"quantity": "energy of the highest saddle, from the surface before it", "eV": {"r²SCAN+rVV10": 2.49, "HSE06-D3(BJ)": 2.56, "optB88-vdW": 2.26, "rev-vdW-DF2": 2.2, "ωB97M-V": 2.46, "r²SCAN+rVV10 in VASP": 2.5}, "agreement": "The slab's 5 methods with dispersion agree on the sign, and span 0.36 eV, or 14% of r²SCAN+rVV10's value."}, {"quantity": "reaction energy with all the products on the surface, from the surface before it", "eV": {"r²SCAN+rVV10": 2.35, "HSE06-D3(BJ)": 2.39, "optB88-vdW": 2.09, "rev-vdW-DF2": 2.04, "ωB97M-V": 2.34, "r²SCAN+rVV10 in VASP": 2.36}, "agreement": "The slab's 5 methods with dispersion agree on the sign, and span 0.35 eV, or 15% of r²SCAN+rVV10's value."}, {"quantity": "reaction energy with the by-product in the gas, from the surface before it", "eV": {"r²SCAN+rVV10": 3.46, "HSE06-D3(BJ)": 3.58, "optB88-vdW": 3.61, "rev-vdW-DF2": 3.07, "ωB97M-V": 3.58, "r²SCAN+rVV10 in VASP": 3.48}, "agreement": "The slab's 5 methods with dispersion agree on the sign, and span 0.54 eV, or 16% of r²SCAN+rVV10's value."}, {"quantity": "desorption energy of the by-product, which includes the surface's relaxation afterwards, with no barrier searched for", "eV": {"r²SCAN+rVV10": 1.1, "HSE06-D3(BJ)": 1.19, "optB88-vdW": 1.52, "rev-vdW-DF2": 1.03, "ωB97M-V": 1.24, "r²SCAN+rVV10 in VASP": 1.12}, "agreement": "The slab's 5 methods with dispersion agree on the sign, and span 0.49 eV, or 45% of r²SCAN+rVV10's value."}], "states": [{"state": "the path's start", "is": "a minimum", "energy_eV": 0.01, "lengths_Å": {"H91–O138": 1.94, "O90–Si71": 3.65, "O90–H91": 0.97, "O135–Si71": 1.71, "O138–Si71": 1.94}}, {"state": "saddle 1", "is": "a saddle", "energy_eV": 1.84, "lengths_Å": {"H91–O138": 1.16, "O90–Si71": 2.05, "O90–H91": 1.25, "O135–Si71": 1.67, "O138–Si71": 3.46}, "angles_deg": {"O90–H91–O138": 169, "Si71–O138–H91": 30, "H91–O90–Si71": 97, "O135–Si71–O90": 99, "O138–Si71–O90": 43}, "imaginary_wavenumber_per_cm": 408, "bonded_neighbours_Å": {"Si71": "O135 1.67, O78 1.68, O65 1.68, O66 1.71, O90 2.05", "O90": "H91 1.25, Si69 1.66, Si71 2.05", "H91": "O138 1.16, O90 1.25", "O135": "C134 1.31, Si71 1.67", "O138": "H91 1.16, C137 1.26"}, "bader_charges_e": {"Si71": 3.33, "O90": -1.57, "H91": 0.67, "O135": -1.42, "O138": -1.22}, "gap_eV": {"r²SCAN+rVV10": 3.25, "HSE06-D3(BJ)": 4.46}, "dipole_e_Å": 0.57}, {"state": "intermediate 1", "is": "a minimum", "energy_eV": 1.76, "lengths_Å": {"H91–O138": 0.99, "O90–Si71": 1.81, "O90–H91": 1.77, "O135–Si71": 1.71, "O138–Si71": 3.52}}, {"state": "saddle 2", "is": "a saddle", "energy_eV": 2.49, "lengths_Å": {"H91–O138": 1.01, "O90–Si71": 1.72, "O90–H91": 3.21, "O135–Si71": 2.63, "O138–Si71": 3.22}, "angles_deg": {"O90–H91–O138": 83, "Si71–O138–H91": 49, "H91–O90–Si71": 56, "O135–Si71–O90": 125, "O138–Si71–O90": 76}, "imaginary_wavenumber_per_cm": 49, "bonded_neighbours_Å": {"Si71": "O65 1.66, O78 1.68, O66 1.69, O90 1.72", "O90": "Si69 1.65, Si71 1.72", "H91": "O138 1.01", "O135": "C134 1.26", "O138": "H91 1.01, C137 1.32"}, "bader_charges_e": {"Si71": 3.31, "O90": -1.66, "H91": 0.64, "O135": -1.23, "O138": -1.2}, "gap_eV": {"r²SCAN+rVV10": 3.56, "HSE06-D3(BJ)": 4.49}, "dipole_e_Å": 0.41}, {"state": "the path's end", "is": "a minimum", "energy_eV": 2.35, "lengths_Å": {"H91–O138": 1.06, "O90–Si71": 1.7, "O90–H91": 3.78, "O135–Si71": 3.53, "O138–Si71": 2.9}, "bonded_neighbours_Å": {"Si71": "O65 1.67, O78 1.67, O66 1.69, O90 1.70", "O90": "Si69 1.65, Si71 1.70", "H91": "O138 1.06", "O135": "C134 1.26", "O138": "H91 1.06, C137 1.32"}, "bader_charges_e": {"Si71": 3.31, "O90": -1.66, "H91": 0.64, "O135": -1.2, "O138": -1.21}, "gap_eV": {"r²SCAN+rVV10": 3.5, "HSE06-D3(BJ)": 4.4}, "dipole_e_Å": 0.27}, {"state": "the surface after the step", "is": "a minimum", "lengths_Å": {"O90–Si71": 1.7}, "bonded_neighbours_Å": {"Si71": "O65 1.66, O78 1.67, O66 1.67, O90 1.70", "O90": "Si69 1.65, Si71 1.70"}, "bader_charges_e": {"Si71": 3.31, "O90": -1.66}, "gap_eV": {"r²SCAN+rVV10": 3.7, "HSE06-D3(BJ)": 4.92}, "band_edges_from_the_vacuum_eV": {"r²SCAN+rVV10": {"highest_filled": -6.11, "lowest_empty": -2.41}, "HSE06-D3(BJ)": {"highest_filled": -6.92, "lowest_empty": -2.0}}, "dipole_e_Å": 0.15}, {"state": "the leaving gas", "is": "a molecule of C₁₁H₂₀O₂", "lengths_Å": {"H91–O138": 1.04}, "bonded_neighbours_Å": {"H91": "O138 1.04", "O135": "C134 1.26", "O138": "H91 1.04, C137 1.31"}, "bader_charges_e": {"H91": 0.65, "O135": -1.2, "O138": -1.2}, "homo_lumo_gap_eV": {"r²SCAN+rVV10": 3.98, "HSE06-D3(BJ)": 4.86}}], "vibrations_at_its_top": {"method": "r²SCAN+rVV10, harmonic, with imaginary wavenumbers written as negative", "moving_atoms": "C11H20O3Si", "zero_point_energy_less_the_reactants_eV": -0.03, "wavenumbers_per_cm": [3254, 3131, 3123, 3115, 3111, 3111, 3108, 3106, 3101, 3095, 3093, 3088, 3085, 3034, 3030, 3020, 3019, 3015, 3010, 2831, 1608, 1571, 1515, 1513, 1498, 1491, 1490, 1489, 1484, 1479, 1478, 1471, 1465, 1464, 1459, 1415, 1412, 1385, 1382, 1375, 1371, 1336, 1296, 1268, 1245, 1236, 1218, 1214, 1161, 1160, 1057, 1050, 1045, 1039, 1033, 970, 964, 957, 952, 945, 939, 938, 887, 829, 822, 818, 782, 752, 734, 660, 628, 599, 554, 491, 482, 475, 409, 385, 377, 372, 361, 349, 333, 328, 317, 310, 301, 280, 278, 267, 253, 238, 221, 200, 135, 134, 97, 72, 65, 58, 49, 46, 32, 15, -44]}, "positions_Å": {"saddle 2": "O65 10.19 1.42 13.40; O66 10.45 -0.89 14.09; Si69 6.30 -0.44 14.23; Si71 9.31 0.34 14.29; O78 8.54 1.55 15.15; O90 7.92 -0.68 14.41; H91 9.55 0.42 16.95; C130 13.04 2.26 17.83; C131 13.12 1.01 16.94; C132 14.18 0.05 17.49; C133 13.48 1.43 15.51; C134 11.72 0.41 16.93; O135 10.82 1.05 16.32; C136 11.40 -0.79 17.63; C137 10.08 -1.13 17.84; O138 9.10 -0.36 17.42; C139 9.60 -2.35 18.58; C140 8.91 -1.88 19.87; C141 10.75 -3.30 18.93; C142 8.58 -3.07 17.68; H143 12.32 2.97 17.41; H144 14.02 2.74 17.87; H145 12.74 2.01 18.85; H146 14.00 -0.19 18.54; H147 15.16 0.52 17.42; H148 14.21 -0.88 16.92; H149 12.73 2.11 15.10; H150 13.53 0.54 14.88; H151 14.46 1.91 15.50; H152 12.18 -1.41 18.04; H153 8.08 -1.21 19.65; H154 8.52 -2.75 20.41; H155 9.61 -1.36 20.53; H156 10.34 -4.19 19.40; H157 11.28 -3.62 18.03; H158 11.46 -2.84 19.62; H159 7.75 -2.41 17.44; H160 8.20 -3.94 18.20; H161 9.05 -3.40 16.76", "the surface after the step": "O65 10.18 1.40 13.38; O66 10.46 -0.91 14.09; Si69 6.29 -0.43 14.23; Si71 9.28 0.27 14.20; O78 8.65 1.43 15.22; O90 7.90 -0.72 14.36"}, "notes_on_the_results": {"doubts": ["The search met a form of the surface 0.28 eV below the one that it began from, and energies count from the lower. A state that doesn't share that form may be too high by about as much."]}}], "rates": {"about": "Rates are by transition-state theory, from each named method's energies on r²SCAN+rVV10's structures, with a value for each temperature. The spread is the range of the methods' logarithms. rev-vdW-DF2 and optB88-vdW are close kin, so their agreement shows little. Gases are ideal, with their translation, rigid rotation, symmetry number and spin. Calculated vibrations are r²SCAN+rVV10's harmonic ones, of the whole molecule and of the surface's light atoms that it engages. A small imaginary one counts as real, and any under 50 cm⁻¹ is raised to that. Every site is taken to cover 0.2 nm², to match the calculated one, to ignore its neighbours and to trap each molecule that strikes it while it's empty. Desorption follows from that by detailed balance. “At once” marks a constant over kT/h, about 10¹³ s⁻¹, where this theory fails and no spread is given. A reaction's rate is how fast an unreacted site is converted for good, if that were its only reaction. A layer's group that leaves as a molecule counts as lost only once it's in the gas. Tunnelling, other conformers and a weakly bound molecule's free gliding are left out, so the spread isn't the whole error. These are single steps on an ideal face, and not rates of growth.", "celsius": [150, 250, 350, 450], "reactions": [{"equation": "C₁₁H₁₉O₂* + H* → Hthd", "vibrations": "calculated", "over_its_transition_state": {"log10_prefactor_per_second_at_250_C": 13.1, "arrhenius_activation_energy_eV_at_250_C": {"r²SCAN+rVV10": 2.47, "rev-vdW-DF2": 2.18, "optB88-vdW": 2.24, "HSE06-D3(BJ)": 2.54, "ωB97M-V": 2.44}, "log10_rate_constant_per_second": {"r²SCAN+rVV10": [-16.2, -10.6, -6.8, -4.1], "rev-vdW-DF2": [-12.8, -7.8, -4.5, -2.0], "optB88-vdW": [-13.6, -8.5, -5.0, -2.5], "HSE06-D3(BJ)": [-17.1, -11.3, -7.4, -4.6], "ωB97M-V": [-15.9, -10.3, -6.6, -3.8], "spread": [4.3, 3.5, 2.9, 2.6]}}, "log10_reverse_rate_constant_per_second": {"r²SCAN+rVV10": [10.3, 10.7, 10.9, 11.1], "rev-vdW-DF2": [10.0, 10.4, 10.7, 10.9], "optB88-vdW": [9.9, 10.3, 10.6, 10.8], "HSE06-D3(BJ)": [9.8, 10.3, 10.6, 10.8], "ωB97M-V": [10.4, 10.8, 11.0, 11.2], "spread": [0.6, 0.5, 0.4, 0.4]}, "desorption_of_its_by_product": {"log10_prefactor_per_second_at_250_C": 17.5, "arrhenius_activation_energy_eV_at_250_C": {"r²SCAN+rVV10": 1.0, "rev-vdW-DF2": 0.93, "optB88-vdW": 1.42, "HSE06-D3(BJ)": 1.09, "ωB97M-V": 1.14}, "log10_rate_constant_per_second": {"r²SCAN+rVV10": [5.5, 7.8, 9.4, 10.4], "rev-vdW-DF2": [6.4, 8.5, 9.9, 10.9], "optB88-vdW": [0.6, 3.8, 6.0, 7.5], "HSE06-D3(BJ)": [4.5, 7.0, 8.6, 9.8], "ωB97M-V": [3.9, 6.5, 8.2, 9.5], "spread": [5.8, 4.7, 3.9, 3.4]}}, "log10_rate_per_site_per_second": {"r²SCAN+rVV10": [-21.0, -13.5, -8.4, -4.8], "rev-vdW-DF2": [-16.4, -9.7, -5.3, -2.3], "optB88-vdW": [-22.9, -14.9, -9.6, -5.8], "HSE06-D3(BJ)": [-22.5, -14.6, -9.4, -5.6], "ωB97M-V": [-22.5, -14.6, -9.4, -5.6], "spread": [6.5, 5.2, 4.3, 3.5]}}]}, "notes_on_the_results": {"doubts": ["The layer is crowded, in that its weakest molecule gains up to 0.5 eV less than a lone one in r²SCAN+rVV10. Any one molecule's loss can relieve that, so a fast loss may only thin the layer."]}, "run_times": ["r²SCAN+rVV10 relaxation in our DFT code, with the learned potential PET-MAD choosing the steps, 3 runs (128 to 161 atoms): 37 to 108 s each on 16 vCPUs (AMD EPYC, Intel Xeon).", "r²SCAN+rVV10 single point in our DFT code, with a search for lower electronic states, 8 runs (128 to 161 atoms): 58 to 221 s each on 16 vCPUs (AMD EPYC, Intel Xeon).", "search for the step's paths with the learned potential PET-MAD and D3(BJ) (161 atoms): 14,809 s on 32 vCPUs (AMD EPYC).", "r²SCAN+rVV10 search for saddles and their ends in our DFT code, with the learned potential PET-MAD choosing the steps (161 atoms): 10,558 s on 16 vCPUs (Intel Xeon).", "r²SCAN+rVV10 relaxation of a molecule in our DFT code, with the learned potential PET-MAD choosing the steps (33 atoms): 39 s on 16 vCPUs (AMD EPYC).", "r²SCAN+rVV10 single point of a molecule in our DFT code, with a search for lower electronic states (33 atoms): 62 s on 16 vCPUs (Intel Xeon).", "rev-vdW-DF2 single point of a molecule in our DFT code, with a search for lower electronic states (33 atoms): 69 s on 16 vCPUs (Intel Xeon).", "optB88-vdW single point of a molecule in our DFT code, with a search for lower electronic states (33 atoms): 41 s on 16 vCPUs (Intel Xeon).", "HSE06-D3(BJ) single point of a molecule in our DFT code, with a search for lower electronic states (33 atoms): 101 s on 16 vCPUs (Intel Xeon).", "ωB97M-V single point of a molecule in our DFT code, with a search for lower electronic states (33 atoms): 95 s on 16 vCPUs (AMD EPYC).", "rev-vdW-DF2 single point in our DFT code, with a search for lower electronic states (161 atoms): 171 s on 16 vCPUs (Intel Xeon).", "optB88-vdW single point in our DFT code, with a search for lower electronic states (161 atoms): 169 s on 16 vCPUs (Intel Xeon).", "HSE06-D3(BJ) single point in our DFT code, with a search for lower electronic states (161 atoms): 437 s on 16 vCPUs (Intel Xeon).", "ωB97M-V single point in our DFT code, with a search for lower electronic states (161 atoms): 1,521 s on 16 vCPUs (Intel Xeon).", "rev-vdW-DF2 single points on 4 structures in our DFT code, with a search for lower electronic states (161 atoms): 275 s on 16 vCPUs (Intel Xeon).", "optB88-vdW single points on 4 structures in our DFT code, with a search for lower electronic states (161 atoms): 510 s on 16 vCPUs (Intel Xeon).", "HSE06-D3(BJ) single points on 4 structures in our DFT code, with a search for lower electronic states (161 atoms): 900 s on 16 vCPUs (AMD EPYC).", "ωB97M-V single points on 4 structures in our DFT code, with a search for lower electronic states (161 atoms): 11,679 s on 16 vCPUs (Intel Xeon).", "r²SCAN+rVV10 force constants by finite differences in our DFT code, 11 runs (33 to 161 atoms): 245 to 1,685 s each on 16 vCPUs (AMD EPYC, Intel Xeon)."]}